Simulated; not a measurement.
{"fragment": "SiClI2", "formula": "SiClI2", "face": "NbSi₂(10-12)", "about": "Part of a network of reactions for the thermal atomic layer deposition of NbSi2 on itself. The slab was cut from the crystal at rev-vdW-DF2's lattice (a = 4.810, c = 6.607 Å), and is 7.6 Å thick, with its lowest 52% of atoms held and Si outermost. In rev-vdW-DF2 it had the lowest surface energy, by only 1 to 3%, of 24 endings of 6 low-index faces that aren't polar, each in its smallest cell, at chemical potentials midway between those of the film's equilibria with its two neighbouring solids. In rev-vdW-DF2's tests of this slab with Cl, CO and an adatom, a finer k-mesh than the energies' moved an energy of adsorption by up to 0.006 eV (0.5%), a wider cell (where the site was the same) by 0.01 eV (1.0%), and more held layers by 0.03 eV (2.5%), where the percentages are of those energies' mean size.", "method": "Plane-wave PAW DFT. rev-vdW-DF2 made the structures and vibrations, from starts that learned potentials proposed, and r²SCAN+rVV10, optB88-vdW and RPBE are single points on those structures. optB88-vdW is close kin to rev-vdW-DF2, so their agreement shows little, and RPBE has no dispersion, so it binds large fragments too weakly. A star marks what is adsorbed. Each fragment is alone in its cell on a clean face, where a film that grows is crowded and rough. Energies are electronic, with no zero-point energy unless they say so. The slab is Nb27Si60, with its lowest 45 atoms held, in a cell of 1.53 nm² by 25 Å, with a dipole correction. Its k-mesh is 2×2 shifted for structures and 3×3 shifted for energies, which are extrapolated from a Gaussian smearing of 0.2 eV. Each energy had a search for lower electronic states. rev-vdW-DF2's also tested for a magnet, and the other methods have spin only where it found one. Free molecules and solids were relaxed in rev-vdW-DF2 too, in cells and meshes of their own, and each method has one cutoff for them and the slab. Atoms count as bonded within 1.22 times the sum of their covalent radii plus 0.1 Å, and hollows of different stacking aren't told apart. Wavenumbers are with the slab held still, so by the reduced mass the stretch of a bond to one of its atoms is too low, by up to about half where that atom is much the lighter.", "search": "The learned potential PET-MAD relaxed 112 starts, which were made by docking it at random sites. It then tried 64 changes to the lowest. Another learned potential relaxed 144 more starts. DFT relaxed 5 of the proposed structures.", "known_errors": ["Against 9 binding energies of H, O and small molecules on Ru, Rh and Ir, derived from measurements, the mean absolute error was 0.33 eV (29% of the mean size) in rev-vdW-DF2, 0.49 (43%) in r²SCAN+rVV10, 0.33 (29%) in optB88-vdW and 0.29 (25%) in RPBE. In rev-vdW-DF2, all of them were too strong. RPBE's error is mostly that of NH₃ and two alkanes, which it binds too weakly or not at all. In rev-vdW-DF2, 7 differences between them of over 0.2 eV (0.61 on average) were 25% off, and 100% had the right sign. So rev-vdW-DF2 missed our pass mark (0.2 eV and 25%, with differences under 50% off and 85% right in sign). Trends between faces are barely tested. No measured case had a halogen, a precursor or a large ligand, or was on Mo or a compound.", "A random 75 early fragments were searched again, about three times as hard and from another seed. In rev-vdW-DF2 that found a state over 0.1 eV lower (3% of a mean formation energy) in 6 of them, by at most 0.8 eV. The larger ones among them had had about 50 to 65 starts on PET-MAD, where later ones have 112."], "first_starts_that_became_something_else_on_PET-MAD": {"SiClI* + I*": 35, "SiCl* + 2 I*": 8, "SiI* + Cl* + I*": 7, "SiI2* + Cl*": 3}, "formation_energy_eV": {"reaction": "HCl(g) + SiH4(g) + 2 HI(g) → SiClI2* + 3.5 H2(g)", "rev-vdW-DF2": -3.55, "r²SCAN+rVV10": -3.53, "optB88-vdW": -3.58, "RPBE": -2.2, "range": "1.38 eV, 43% of their mean size (0.05 eV without RPBE)", "signs": "agree"}, "in_rev-vdW-DF2": {"bonded": "Si to 1 Nb; I to 1 Nb and 1 Si", "bonds_to_the_slab_Å": {"Si2–Nb(s)": [2.56], "I3–Si(s)": [3.07], "I3–Nb(s)": [3.11]}, "own_bonds_Å": {"Cl1–Si2": 2.1, "Si2–I3": 2.71, "Si2–I4": 2.55}, "bader_charge_e": -0.44, "bader_charges_e": {"Cl1": -0.73, "Si2": 1.06, "I3": -0.36, "I4": -0.41}, "work_function_eV": {"clean": 4.98, "with_it": 5.08}, "d_band_centre_of_the_bonded_atoms_when_clean_eV": 0.62, "largest_move_of_a_slab_atom_Å": 0.13, "wavenumbers_cm-1": "20 26 35 52 72 76 94 112 157 222 323 475", "poses_and_their_eV_above_it_on_the_structures_mesh": [["Si to 1 Nb; I to 1 Nb and 1 Si", 0.0], ["Si to 1 Nb; I to 1 Nb and 1 Si", 0.02], ["Cl to 1 Nb; Si to 1 Nb", 0.21]], "structure_Å": "Cl1 0.00 0.00 3.16; Si2 -1.47 -0.61 1.79; I3 -3.16 1.50 1.92; I4 -2.70 -2.38 3.14; Nb(s) -1.14 -0.90 -0.74; Nb(s) -2.57 2.02 -1.09; Si(s) -5.05 0.89 -0.43"}, "run_times": ["a search for a fragment's poses with the learned potential PET-MAD (91 atoms): 471 s on 16 vCPUs (AMD EPYC).", "relaxations with a learned potential, and not DFT (91 atoms): 15 s on one shared H100.", "rev-vdW-DF2 relaxation of a slab, 6 runs (87 to 91 atoms): 33 to 99 s each on 16 vCPUs (AMD EPYC).", "rev-vdW-DF2 single point on a slab, with a search for lower electronic states, 3 runs (87 to 91 atoms): 16 to 216 s each on 16 vCPUs (AMD EPYC).", "r²SCAN+rVV10 single point on a slab, with a search for lower electronic states, 2 runs (87 to 91 atoms): 89 to 188 s each on 16 vCPUs (AMD EPYC).", "optB88-vdW single point on a slab, with a search for lower electronic states, 2 runs (87 to 91 atoms): 42 to 48 s each on 16 vCPUs (AMD EPYC).", "RPBE single point on a slab, with a search for lower electronic states, 2 runs (87 to 91 atoms): 24 to 78 s each on 16 vCPUs (AMD EPYC, Intel Xeon).", "rev-vdW-DF2 force constants of an adsorbate by finite differences in the DFT code (91 atoms): 531 s on 16 vCPUs (Intel Xeon)."]}